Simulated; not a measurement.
{"defect": "interstitial O", "place": "0.7 Å into the amorphous SiO₂ from interface 2, the first interface of SiO₂ with Hf₀.₅Zr₀.₅O₂", "stack": "Hf₀.₅Zr₀.₅O₂/SiO₂ on Si(001)", "series": ["interstitial O in a stack of Hf₀.₅Zr₀.₅O₂/SiO₂ on Si(001), by its depth at interface 2, the first interface of SiO₂ with Hf₀.₅Zr₀.₅O₂"], "model": "The clean cell has 289 atoms and is 10.9 × 10.9 Å in the plane. It repeats 16 Å of Si, 6 Å of amorphous SiO₂, 10 Å of amorphous Hf₀.₅Zr₀.₅O₂ and 6 Å of amorphous SiO₂, with no vacuum. The cell is a periodic stack of 16 Å of Si(001), at its own r²SCAN lattice in the plane, and 10 Å of amorphous Hf₀.₅Zr₀.₅O₂, of about 7.5 g/cm³, with 6 Å of amorphous SiO₂ between them on each side. The channel's two faces have 24 Si–O and 4 Si–H bonds, and 2 Si–Si between their own atoms. The film has just enough oxygen to close every shell. The learned potentials NEP89 and PET-MAD melted the film and cooled it over about 160 ps, with restraints that kept the faces' chosen bonds, the layers and a small dipole, and kept it from crystallising. It was chosen from several such quenches for a clean gap and a weak field in the channel, in r²SCAN, as HfO₂/SiO₂ on Si(001), whose elements were then changed. r²SCAN made and undid 12 defects in it, to let it settle, and relaxed its atoms and its period. A real interface has many local structures, and this is only one model.", "method": "Plane-wave PAW DFT in our DFT code, with waves that fade out about a cutoff of 510 eV and end at 561, the one k-point (¼, ¼, ¼) and 0.01 eV of Gaussian smearing. The meta-GGA r²SCAN and the screened hybrid HSE06 each relaxed all the atoms, at a fixed lattice. The learned potential PET-MAD, which knows no charge, relaxed 78 starts near this site and proposed 32 forms. Rough neutral single points, and then the relaxed states' orbitals, suggested which charges could be stable with the Fermi level between about -1.6 and 2.7 eV on HSE06's scale below. No charge past ±4 was tried, nor past ±2 in a cell that differs from the clean one only by an O atom or an added H. r²SCAN relaxed the likeliest forms, and some that were built by rule, with the charge +1, 0, −1 or −2. In each charge that it held, it also relaxed any new form among the lowest two that another learned potential found from those forms and 32 or more distortions. That search had two rounds, whose starts and forms are counted together, repeats included. The second had more and other distortions, and handed up to twice as many forms to r²SCAN. HSE06 relaxed the lowest of them and further starts, with the charge +1, 0, −1 or −2. Each charge's lowest state was then solved again, in every functional, with a free spin and a search for lower electronic states. A charge counts only if it stays at the defect. Its periodic images are removed by this study's own solution of Komsa and Pasquarello's model, with a Gaussian charge and a fitted dipole between layers of calculated permittivity, lined up at the far atoms. As a check, HSE06 relaxed each state again in a cell of twice the area, without that search. A layer's band edges are calculated apart, in the same functional on a k-mesh, and lined up by the potential at its inner atoms. They are the bulk material's, and lack a thin layer's confinement, though a monolayer's are those of the lone sheet. A crystal's have r²SCAN's shift from spin–orbit coupling, which nothing else has, and a glass's lie in the tails of its bands. No energy has vibrations or temperature.", "known_errors": "Against 10 measured levels of dangling bonds at Si and SiC under SiO₂, HSE06 was 0.58 eV off on average (28% of the gap). That failed our check, as it did no better between like cases than predicting no change. On Si its +1/0 levels were on average 0.31 eV too low (28%), and its 0/−1 levels 0.13 eV too high (12%). On SiC those of a C adatom over a second-layer C, which may not be the measured centre, were 2.01 eV too high (62%). Against 46 measured levels of main-group defects in bulk crystals, placed in the middle of such stacks' channels, HSE06 gave a value for 43, and was 0.13 eV off on average (7% of the gap). That missed our marks, but beat predicting no change between like cases. Against 24 measured levels of transition metals placed likewise, HSE06 was 0.18 eV off on average (13% of the gap). That passed our check. Against 9 measured levels in insulators, which are less surely assigned, HSE06 gave a value for 7, and was 0.54 eV off on average (8% of the insulator's calculated gap), mostly too low. That missed our marks, but beat predicting no change between like cases. Against 36 measured valence offsets at insulators, HSE06 was 0.73 eV off on average (36% of their size), mostly too low. That missed our marks, but beat predicting no change between like cases. HSE06's isotropic hyperfine couplings were a median of 22% from 9 measured ones. That missed our marks, but beat predicting no change between like cases. This stack's HSE06 barrier for holes from Si into amorphous SiO₂, as a mean over its interfaces, is 0.60 eV (13%) under the median of 4 laboratories' measurements. This stack's HSE06 barrier for electrons from the valence edge of Si into amorphous SiO₂, as a mean over its interfaces, is 0.63 eV (15%) under the median of 2 laboratories' measurements. A 4×4 k-mesh moved r²SCAN's formation energies of seven defects by up to 0.03 eV (about 1%) in a stack on Si that is 12 Å wide, and a Si vacancy's by 0.18 eV (about 5%) in one of 11 Å. The search for forms had one round unless the method says two, and it can miss a lower one, above all in a glass. After one round, a harder search put some charge over 0.1 eV lower in r²SCAN in 18 of 70 random defects, by 0.55 eV on average (19% of those formation energies) and up to 1.3. After two, a third round did so in 8 of 50 others, by 0.47 eV on average (23% of those formation energies) and up to 1.0. A state with fewer than two unpaired electrons had our DFT code's light search for lower electronic states, and its standard one lowered none of 180 such states. In 139 defects, VASP's r²SCAN levels on the same structures differed by 0.02 eV on average (0.8% of the first layer's HSE06 gap).", "notes": ["In HSE06's charge 0 the added atom has displaced one of the stack's own, which leaves O259 as the interstitial. ", "The defect may have further levels in its own layer's wider gap, since a charge whose orbital lies in the bands of Si can't be kept on it here.", "In charge −1 it lies 0.7 Å into the amorphous Hf₀.₅Zr₀.₅O₂ from interface 2, the first interface of SiO₂ with Hf₀.₅Zr₀.₅O₂.", "In charge −2 it lies 0.7 Å into the amorphous Hf₀.₅Zr₀.₅O₂ from interface 2, the first interface of SiO₂ with Hf₀.₅Zr₀.₅O₂.", "At a level outside the gap of Si, one of the two charges would in time give its carrier to those bands. It stays at the defect here, since this thin cell's gap is wider or its own atoms hold it."], "conventions": "Edges, levels and orbitals count from each functional's own valence edge of Si, where that layer comes nearest to the defect. A formation energy has the Fermi level there, and exchanges atoms with O₂ molecules. Atoms keep their numbers in the clean stack. The near atoms' places count from the defect's centre, with z across the layers. Each is at its periodic image nearest that, so a bond may cross the cell's edge. An IAO charge is an atom's charge in our DFT code's intrinsic atomic orbitals. A distortion includes any shift of whole layers against each other, which so small a cell can exaggerate.", "band_edges_eV": {"HSE06": {"Si": {"valence": 0.0, "conduction": 1.13}, "amorphous SiO₂": {"valence": -3.47, "conduction": 4.0}, "amorphous Hf₀.₅Zr₀.₅O₂": {"valence": -3.12, "conduction": 2.19}}, "HISS": {"Si": {"valence": 0.0, "conduction": 1.41}, "amorphous SiO₂": {"valence": -3.99, "conduction": 4.55}, "amorphous Hf₀.₅Zr₀.₅O₂": {"valence": -3.55, "conduction": 2.56}}, "TASK": {"Si": {"valence": 0.0, "conduction": 1.0}, "amorphous SiO₂": {"valence": -3.22, "conduction": 5.27}, "amorphous Hf₀.₅Zr₀.₅O₂": {"valence": -2.86, "conduction": 2.14}}, "r²SCAN": {"Si": {"valence": 0.0, "conduction": 0.76}, "amorphous SiO₂": {"valence": -2.88, "conduction": 3.48}, "amorphous Hf₀.₅Zr₀.₅O₂": {"valence": -2.65, "conduction": 1.57}}, "G₀W₀ from HSE06, in the bulk crystal, on HSE06's scale, with no like correction to the defect's levels": {"known_error": "G₀W₀'s edges aren't shown to be better than the hybrids'. It has no vertex terms or vibrations, its gap of Si is 1.41 eV, or 26% over the 1.12 measured at room temperature, and a start from r²SCAN made seven crystals' gaps 6 to 15% narrower.", "Si": {"valence": -0.55, "conduction": 0.86}}}, "lowest held charges as the Fermi level rises through the gap of Si": {"HSE06": ["−2"], "HISS": ["−2"], "TASK": ["−2"], "r²SCAN": ["−2"]}, "charge_transition_levels": [{"charges": "0/−1", "eV": {"HSE06": 0.24, "HISS": 0.45, "TASK": 0.0, "r²SCAN": -0.14}, "against Si": {"in the gap": ["HSE06", "HISS", "TASK"], "under the valence edge": ["r²SCAN"]}, "in_HSE06": {"both_charges_can_be_the_lowest": false, "mass_weighted_distortion_angstrom_root_u": 17.8, "note": "The two charges differ in their bonds, so the distortion and any relaxation energy include that rebonding, which may have a barrier.", "from the edges of Si, eV": {"over_valence": 0.24, "under_conduction": 0.89}, "from the edges of amorphous SiO₂, eV": {"over_valence": 3.71, "under_conduction": 3.76}, "from the edges of amorphous Hf₀.₅Zr₀.₅O₂, eV": {"over_valence": 3.36, "under_conduction": 1.95}, "eV in a cell of twice the area": 0.2}}, {"charges": "0/−2", "eV": {"HSE06": -1.29, "HISS": -1.13, "TASK": -2.07, "r²SCAN": -1.59}, "against Si": {"under the valence edge": ["HSE06", "HISS", "TASK", "r²SCAN"]}, "in_HSE06": {"both_charges_can_be_the_lowest": true, "mass_weighted_distortion_angstrom_root_u": 23.4, "note": "The two charges differ in their bonds, so the distortion and any relaxation energy include that rebonding, which may have a barrier.", "from the edges of Si, eV": {"over_valence": -1.29, "under_conduction": 2.41}, "from the edges of amorphous SiO₂, eV": {"over_valence": 2.19, "under_conduction": 5.29}, "from the edges of amorphous Hf₀.₅Zr₀.₅O₂, eV": {"over_valence": 1.83, "under_conduction": 3.47}, "eV in a cell of twice the area": -1.26}}, {"charges": "−1/−2", "eV": {"HSE06": -2.81, "HISS": -2.71, "TASK": -4.15, "r²SCAN": -3.04}, "against Si": {"under the valence edge": ["HSE06", "HISS", "TASK", "r²SCAN"]}, "in_HSE06": {"both_charges_can_be_the_lowest": false, "mass_weighted_distortion_angstrom_root_u": 18.0, "note": "The two charges differ in their bonds, so the distortion and any relaxation energy include that rebonding, which may have a barrier.", "from the edges of Si, eV": {"over_valence": -2.81, "under_conduction": 3.94}, "from the edges of amorphous SiO₂, eV": {"over_valence": 0.66, "under_conduction": 6.81}, "from the edges of amorphous Hf₀.₅Zr₀.₅O₂, eV": {"over_valence": 0.31, "under_conduction": 5.0}, "eV in a cell of twice the area": -2.73}}], "U = E(q+1) + E(q−1) − 2E(q), in eV, by q": {"−1": {"HSE06": -3.05, "HISS": -3.16, "TASK": -4.15, "r²SCAN": -2.91}}, "charge_states": [{"charge": "0", "formation_energy_eV": {"HSE06": 1.29, "HISS": 1.28, "r²SCAN": 1.09}, "in_HSE06": {"net_spin_moment_mu_B": 0, "atoms": [{"atom": "O290", "bonds_angstrom": {"Hf285": 2.031, "Zr245": 2.124, "Zr260": 2.151}, "bond_angles_degrees": [101.6, 104.8, 136.7], "iao_charge": -0.78}, {"atom": "O183", "bonds_angstrom": {"O259": 1.441, "Zr260": 2.056, "Hf253": 2.179}, "bond_angles_degrees": [84.4, 113.3, 134.7], "iao_charge": -0.39, "iao_charge_in_the_clean_stack": -0.79}, {"atom": "Zr245", "bonds_angstrom": {"O218": 1.996, "O234": 2.067, "O284": 2.071, "O158": 2.112, "O290": 2.124, "O265": 2.237}, "iao_charge": 1.55, "iao_charge_in_the_clean_stack": 1.56}, {"atom": "Hf285", "bonds_angstrom": {"O290": 2.031, "O231": 2.113, "O151": 2.116, "O179": 2.146, "O234": 2.167, "O225": 2.183, "O132": 2.322}, "iao_charge": 1.54, "iao_charge_in_the_clean_stack": 1.52}, {"atom": "Hf253", "bonds_angstrom": {"O197": 2.002, "O195": 2.072, "O179": 2.08, "O231": 2.082, "O121": 2.108, "O183": 2.179}, "iao_charge": 1.55, "iao_charge_in_the_clean_stack": 1.56}, {"atom": "O259", "bonds_angstrom": {"O183": 1.441, "Si189": 1.707}, "bond_angles_degrees": [104.9], "iao_charge": -0.47, "iao_charge_in_the_clean_stack": -0.86}], "new_bonds_angstrom": {"O183–Hf253": 2.18, "O183–O259": 1.44, "Zr245–O290": 2.12, "Zr260–O290": 2.15, "Hf285–O290": 2.03}, "broken_bonds_angstrom": {"O183–Zr245": 4.11, "O183–Hf285": 3.1, "Hf253–O259": 3.05}, "largest_move_of_a_host_atom_angstrom": {"within 5 Å": 2.34, "beyond": 0.44}, "included_correction_for_periodic_images_eV": 0.0, "near_atoms_angstrom": {"O290": [0.0, 0.0, 0.0], "Hf285": [1.37, -1.12, 1.0], "Zr245": [-0.9, 1.09, 1.58], "Zr260": [-1.6, -0.36, -1.39], "O183": [-0.85, -2.2, -0.87], "O234": [0.94, 0.53, 2.34], "O158": [-2.47, -0.04, 0.75], "O179": [-0.33, -1.83, 2.12], "O249": [-2.0, 1.73, -1.12], "O264": [1.06, 2.73, -0.96], "O221": [-0.62, -0.14, -3.03], "O132": [2.39, -1.81, -0.96], "O143": [2.78, 0.81, -1.47], "O284": [0.13, 2.89, 1.54], "O231": [1.13, -3.18, 0.59], "Si135": [2.52, 2.23, -0.75], "O225": [3.39, -0.35, 0.71], "Hf253": [-0.91, -3.43, 0.92], "O259": [-1.7, -2.69, -1.93], "O218": [-1.56, 1.06, 3.47], "O265": [-2.63, 2.51, 1.62], "O151": [2.26, -1.94, 2.73], "O195": [-2.93, -2.98, 0.79], "O121": [-0.64, -4.66, -0.76], "Si189": [-1.13, -4.27, -2.25], "O197": [-0.65, -5.28, 1.63]}}, "change of HSE06's formation energy in a cell of twice the area, eV": 0.01, "higher_forms_without_the_electronic_search": {"HSE06": [{"eV_higher": 0.09, "net_spin_moment_mu_B": 0, "new_bonds_angstrom": {"O183–O290": 1.45, "Hf253–O290": 2.37, "Zr260–O290": 2.12, "Hf285–O290": 2.24}, "broken_bonds_angstrom": {"Hf253–O259": 3.19}}], "r²SCAN": [{"eV_higher": 0.06, "net_spin_moment_mu_B": 0, "new_bonds_angstrom": {"O183–O290": 1.48, "Hf253–O290": 2.38, "Zr260–O290": 2.13, "Hf285–O290": 2.24}, "broken_bonds_angstrom": {"Hf253–O259": 3.26}}, {"eV_higher": 0.1, "net_spin_moment_mu_B": 0, "new_bonds_angstrom": {"O183–Hf253": 2.41, "O183–O290": 1.47, "Zr245–O290": 2.26, "Hf285–O290": 2.14}, "broken_bonds_angstrom": {"O183–Zr245": 3.25}}, {"eV_higher": 0.38, "net_spin_moment_mu_B": 0, "new_bonds_angstrom": {"O165–Zr274": 2.33, "O183–O290": 1.48, "Zr245–O290": 2.36, "Hf253–O290": 2.73, "Zr260–O290": 2.23, "Hf285–O290": 2.09}, "broken_bonds_angstrom": {"Zr136–O165": 2.93, "O183–Hf285": 2.89}}, {"eV_higher": 0.45, "net_spin_moment_mu_B": 0, "new_bonds_angstrom": {"O183–O290": 1.47, "Hf285–O290": 2.07}, "broken_bonds_angstrom": {"O132–Hf285": 3.24}}, {"eV_higher": 0.59, "net_spin_moment_mu_B": 0, "new_bonds_angstrom": {"O221–O290": 1.47, "Zr260–O290": 2.01}}, {"eV_higher": 0.62, "net_spin_moment_mu_B": 0, "new_bonds_angstrom": {"Si135–O290": 1.71, "Zr216–O290": 2.16, "O264–O290": 1.53}}]}}, {"charge": "−1", "formation_energy_eV": {"HSE06": 1.53, "HISS": 1.73, "r²SCAN": 0.96}, "in_HSE06": {"net_spin_moment_mu_B": 1, "atoms": [{"atom": "O290", "bonds_angstrom": {"Si135": 1.799, "Hf285": 2.126}, "bond_angles_degrees": [135.5], "iao_charge": -0.55}, {"atom": "O132", "bonds_angstrom": {"Si271": 1.584, "Hf239": 2.044}, "bond_angles_degrees": [126.1], "iao_charge": -0.88, "iao_charge_in_the_clean_stack": -0.88}, {"atom": "Hf285", "bonds_angstrom": {"O231": 2.057, "O234": 2.059, "O183": 2.062, "O151": 2.096, "O290": 2.126, "O225": 2.173, "O179": 2.243}, "iao_charge": 1.49, "iao_charge_in_the_clean_stack": 1.52}, {"atom": "Zr208", "bonds_angstrom": {"O256": 2.114, "O286": 2.116, "O277": 2.119, "O128": 2.139, "O125": 2.156, "O173": 2.225, "O200": 2.275}, "iao_charge": 1.61, "iao_charge_in_the_clean_stack": 1.59}, {"atom": "O273", "bonds_angstrom": {"Zr283": 1.966, "Zr274": 1.986, "Hf239": 2.805}, "bond_angles_degrees": [92.8, 110.1, 155.3], "iao_charge": -0.74, "iao_charge_in_the_clean_stack": -0.83}], "new_bonds_angstrom": {"O121–Hf239": 2.72, "Si135–O290": 1.8, "O225–Zr274": 2.65, "Hf285–O290": 2.13}, "broken_bonds_angstrom": {"O132–Hf285": 3.2, "Zr208–O273": 2.84}, "largest_move_of_a_host_atom_angstrom": {"within 5 Å": 0.67, "beyond": 0.41}, "hirshfeld_spins": {"O290": 0.65, "O143": 0.17, "O183": 0.12}, "hyperfine_couplings_MHz": [{"atom": "O290", "isotope": "O-17", "isotropic": -44.5, "principal_values": [-277.6, 71.9, 72.3]}, {"atom": "O183", "isotope": "O-17", "isotropic": -35.3, "principal_values": [-80.1, -13.2, -12.7]}, {"atom": "O143", "isotope": "O-17", "isotropic": -12.7, "principal_values": [-79.0, 20.3, 20.6]}, {"atom": "Si135", "isotope": "Si-29", "isotropic": 31.5, "principal_values": [28.3, 32.9, 33.3]}], "localised_orbitals": [{"eV": 0.51, "spin": "down", "filling": 0.0, "share_on_the_near_atoms": 0.96, "largest_shares": {"O290": 0.6, "O143": 0.16, "O183": 0.11}}], "included_correction_for_periodic_images_eV": -0.15, "near_atoms_angstrom": {"O183": [-0.34, -0.32, 0.19], "O290": [1.61, 0.48, -0.45], "Hf285": [1.39, -0.91, 1.14], "Zr260": [-1.56, -0.52, -1.42], "Zr245": [-0.99, 1.17, 1.61], "O234": [0.83, 0.61, 2.4], "O249": [-1.92, 1.58, -1.06], "O158": [-2.59, 0.02, 0.9], "O179": [-0.31, -1.94, 2.18], "O231": [1.18, -2.8, 0.34], "O221": [-0.5, -0.28, -3.0], "O284": [0.21, 2.92, 1.42], "Si135": [2.6, 1.96, -0.74], "O264": [1.34, 2.84, -1.17], "O225": [3.51, -0.77, 0.66], "O132": [2.75, -1.99, -1.55], "O200": [2.95, 2.14, 0.95], "O143": [3.43, 0.74, -1.52], "Si271": [3.67, -0.81, -1.04], "O151": [2.22, -1.84, 2.83], "Hf239": [2.55, -3.83, -0.67], "O173": [3.81, 3.14, -1.13], "Zr274": [3.97, -2.74, 2.36], "O256": [2.31, 5.07, 0.07], "O273": [2.95, -4.42, 2.05], "O128": [3.22, 3.89, 2.8], "Zr208": [4.04, 4.14, 0.84], "O277": [5.47, 2.58, 0.97], "Zr283": [2.56, -5.3, 3.76], "O286": [5.26, 5.08, -0.61], "O125": [-5.26, 5.26, 1.78]}}, "change of HSE06's formation energy in a cell of twice the area, eV": -0.03, "higher_forms_without_the_electronic_search": {"r²SCAN": [{"eV_higher": 0.36, "net_spin_moment_mu_B": 1, "new_bonds_angstrom": {"Zr260–O290": 1.99}}]}}, {"charge": "−2", "formation_energy_eV": {"HSE06": -1.28, "HISS": -0.98, "r²SCAN": -2.08}, "in_HSE06": {"net_spin_moment_mu_B": 0, "atoms": [{"atom": "O290", "bonds_angstrom": {"Si271": 1.69, "Si135": 1.707, "Hf255": 2.318}, "bond_angles_degrees": [91.3, 127.8, 140.9], "iao_charge": -0.89}, {"atom": "Si135", "bonds_angstrom": {"O264": 1.574, "O173": 1.605, "O143": 1.654, "O290": 1.707}, "bond_angles_degrees": [87.1, 111.1, 112.0, 113.3, 114.4, 116.9], "iao_charge": 1.76, "iao_charge_in_the_clean_stack": 1.74}, {"atom": "O200", "bonds_angstrom": {"Hf176": 2.031, "Zr208": 2.037, "Hf255": 2.125}, "bond_angles_degrees": [105.1, 111.6, 112.3], "iao_charge": -0.73, "iao_charge_in_the_clean_stack": -0.85}, {"atom": "O173", "bonds_angstrom": {"Si135": 1.605, "Hf140": 1.97}, "bond_angles_degrees": [137.1], "iao_charge": -0.85, "iao_charge_in_the_clean_stack": -0.85}, {"atom": "Zr208", "bonds_angstrom": {"O200": 2.037, "O128": 2.128, "O125": 2.138, "O286": 2.166, "O256": 2.172, "O277": 2.2, "O273": 2.27}, "iao_charge": 1.57, "iao_charge_in_the_clean_stack": 1.59}, {"atom": "O225", "bonds_angstrom": {"Hf285": 2.007, "Hf255": 2.008, "Zr274": 2.126}, "bond_angles_degrees": [103.0, 116.5, 130.2], "iao_charge": -0.72, "iao_charge_in_the_clean_stack": -0.85}, {"atom": "Si271", "bonds_angstrom": {"O132": 1.592, "O127": 1.615, "O143": 1.662, "O290": 1.69}, "bond_angles_degrees": [87.4, 105.9, 114.2, 114.3, 115.4, 116.3], "iao_charge": 1.75, "iao_charge_in_the_clean_stack": 1.76}], "new_bonds_angstrom": {"Si135–O290": 1.71, "Hf140–O277": 2.38, "O225–Zr274": 2.13, "Hf255–O290": 2.32, "Si271–O290": 1.69}, "broken_bonds_angstrom": {"Si135–O200": 3.04, "O173–Zr208": 3.66, "O225–Si271": 2.88}, "largest_move_of_a_host_atom_angstrom": {"within 5 Å": 1.18, "beyond": 0.28}, "included_correction_for_periodic_images_eV": -0.5, "near_atoms_angstrom": {"O183": [-0.04, -0.16, -0.02], "Hf285": [1.4, -1.12, 1.06], "Zr245": [-0.88, 1.1, 1.56], "Zr260": [-1.61, -0.57, -1.32], "O234": [0.95, 0.57, 2.32], "O158": [-2.46, -0.09, 0.76], "O249": [-2.01, 1.54, -1.15], "O179": [-0.35, -1.92, 2.09], "O221": [-0.62, -0.31, -2.98], "O132": [2.43, -1.63, -1.02], "O264": [1.41, 2.63, -1.1], "O284": [0.2, 2.88, 1.44], "O231": [1.2, -3.12, 0.48], "O290": [3.46, 0.9, -0.52], "Si271": [3.29, -0.41, -1.58], "O143": [2.52, 0.62, -2.62], "O225": [3.37, -0.8, 1.28], "Si135": [2.72, 1.95, -1.65], "O200": [3.02, 2.51, 1.32], "Hf176": [1.77, 2.44, 2.92], "Hf255": [4.38, 0.9, 1.6], "O127": [4.79, -0.81, -2.03], "Zr274": [4.02, -2.51, 2.37], "O173": [3.74, 3.04, -2.22], "O256": [2.24, 5.0, 0.07], "O273": [3.25, -4.55, 1.94], "Zr208": [3.97, 4.31, 1.2], "O277": [5.4, 2.81, 0.46], "O128": [3.35, 4.03, 3.21], "Hf140": [-5.38, 3.76, -1.73], "O286": [4.81, 5.29, -0.54], "O125": [-5.06, 5.21, 1.77]}}, "change of HSE06's formation energy in a cell of twice the area, eV": 0.06, "higher_forms_without_the_electronic_search": {"r²SCAN": [{"eV_higher": 0.62, "net_spin_moment_mu_B": 0, "new_bonds_angstrom": {"O183–Hf253": 1.97, "O190–Zr230": 2.6, "Zr245–O290": 2.02, "Zr260–O290": 2.28, "Hf285–O290": 2.06}, "broken_bonds_angstrom": {"O183–Zr245": 3.68, "Hf253–O259": 3.34}}, {"eV_higher": 1.22, "net_spin_moment_mu_B": 0, "new_bonds_angstrom": {"Si135–O290": 1.66, "O183–Hf253": 2.03, "Zr245–O290": 2.27, "Hf285–O290": 2.13}, "broken_bonds_angstrom": {"Si135–O173": 2.6, "O183–Zr245": 3.39, "Hf253–O259": 3.26}}, {"eV_higher": 1.58, "net_spin_moment_mu_B": 0, "new_bonds_angstrom": {"O190–Zr230": 2.47, "Zr245–O249": 2.09, "Zr260–O290": 2.02, "Si269–O290": 1.6}, "broken_bonds_angstrom": {"Hf239–O286": 3.14, "O249–Si269": 2.52}}]}}], "to_add_to_HSE06's_formation_energies_eV": {"with O from amorphous SiO₂ that is in equilibrium with the element Si": 4.29}, "charges_tried_and_not_held": {"HSE06": {"+1": "a hole lay in the stack's own filled states, wholly or in part"}, "r²SCAN": {"+1": "a hole lay in the stack's own filled states, wholly or in part"}}, "agreement_of_the_functionals": {"formation_energies_of_one_sign": "3 of 3"}, "run_times": ["r²SCAN relaxation in our DFT code, 25 runs (289 to 290 atoms): 153 to 1,615 s each on 16 vCPUs (AMD EPYC, AMD EPYC 9755, Intel Xeon, Intel Xeon 6975P-C).", "search of the defect's forms with the learned potential PET-MAD, 2 runs (290 atoms): 511 to 633 s each on 16 vCPUs (AMD EPYC).", "r²SCAN single point with a search for lower states in our DFT code, 5 runs (289 to 290 atoms): 189 to 418 s each on 32 vCPUs (AMD EPYC, Intel Xeon).", "r²SCAN rough single points on the proposed forms in our DFT code, 8 runs (290 atoms): 135 to 488 s each on 16 vCPUs (AMD EPYC, Intel Xeon).", "relaxations with a learned potential, and not DFT, 5 runs (290 atoms): 10 to 34 s each on one shared H100.", "HSE06 relaxation in our DFT code, 6 runs (289 to 290 atoms): 378 to 1,466 s each on 32 vCPUs (AMD EPYC, Intel Xeon).", "HSE06 single point with a search for lower states in our DFT code (289 atoms): 1,316 s on 32 vCPUs (AMD EPYC).", "HSE06 single point with a search for lower states in our DFT code, 4 runs (290 atoms): 67 to 162 s each on one H100.", "HISS single point with a search for lower states in our DFT code, 3 runs (290 atoms): 89 to 108 s each on one H100.", "HISS single point with a search for lower states in our DFT code (289 atoms): 1,552 s on 32 vCPUs (AMD EPYC).", "TASK single point with a search for lower states in our DFT code, 3 runs (290 atoms): 19 to 21 s each on one H100.", "TASK single point with a search for lower states in our DFT code (289 atoms): 173 s on 32 vCPUs (AMD EPYC).", "r²SCAN relaxation in our DFT code (289 atoms): 20 s on one H100.", "HSE06 relaxation in our DFT code (578 atoms): 70 s on one H200.", "HSE06 relaxation in our DFT code, 3 runs (579 atoms): 76 to 207 s each on one H100."]}